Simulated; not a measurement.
{"formula": "SrWO4", "space_group": "I4_1/a", "property": "Seebeck coefficient against doping and temperature", "of": {"carriers": "holes"}, "method": {"name": "Boltzmann equation at a constant relaxation time, on HSE06's bands with spin–orbit coupling, as our own script fitted them to its levels and r²SCAN's", "program": "The DFT code and BoltzTraP2 26.3.1", "known_error": "In our only tests with gaps over 1 eV in r²SCAN, on three oxides and TiCoSb, whose gaps reach 2.2 eV, it fell short of all 14 measured coefficients, typically by a third."}, "notes": ["BoltzTraP2 interpolated the bands from 68 k-points that symmetry leaves distinct, and misses further points near the edges by about 2 meV.", "Each mass is that of one parabolic band with as many holes and the same conductivity or Seebeck coefficient.", "The values without an axis are for grains of all orientations side by side.", "While one sign of carrier conducts, the coefficient depends on how the relaxation time changes with energy, and not on its length. The second set of values has scattering in proportion to the density of states, which in doped crystals missed measurements by more, nearly always falling short, and sometimes had the wrong sign.", "Doping only moves the Fermi level in the static crystal's bands, which is crude at 10²¹ per cm³. Phonon drag and polarons are left out, and whether the crystal can be so doped or so heated isn't calculated.", "The remaining notes are on the crystal's structure and ground state.", "In a wide-gap oxide of Ti, V, Nb, Ta, Mo or W, the gap in r²SCAN is typically 0 to 15% below the measured edge of absorption, by our tests."], "caution": "Some of these results are doubtful; see the notes after them.", "structure": {"origin_choice": 2, "cell": {"a": 5.431, "c": 11.936}, "sites": [["Sr", "4a", 0, 0.25, 0.125], ["W", "4b", 0, 0.25, 0.625], ["O", "16f", 0.1411, 0.015, 0.7076]], "relaxed_in": "r²SCAN", "starting_structure": "a calculated one from the Materials Project"}, "values": {"net_doping_per_cm3": [1e+18, 1e+19, 1e+20, 1e+21], "seebeck_coefficient_microvolt_per_K": {"300 K": [687, 489, 300, 153], "600 K": [806, 608, 411, 222], "900 K": [854, 656, 457, 262]}, "seebeck_coefficient_with_scattering_by_density_of_states_microvolt_per_K": {"300 K": [577, 380, 190, 52], "600 K": [707, 509, 313, 136], "900 K": [779, 581, 383, 194]}, "seebeck_coefficient_by_axis_microvolt_per_K": {"a": {"300 K": [690, 493, 304, 157], "600 K": [808, 609, 412, 222], "900 K": [850, 652, 453, 257]}, "c": {"300 K": [663, 465, 273, 111], "600 K": [794, 596, 400, 220], "900 K": [888, 690, 493, 305]}}, "conductivity_over_relaxation_time_1e18_per_ohm_m_s": {"300 K": [0.0077, 0.076, 0.74, 6.2], "600 K": [0.0052, 0.052, 0.51, 4.7], "900 K": [0.0039, 0.039, 0.38, 3.6]}, "conductivity_over_relaxation_time_by_axis_1e18_per_ohm_m_s": {"a": {"300 K": [0.01, 0.1, 0.98, 8.3], "600 K": [0.007, 0.07, 0.69, 6.4], "900 K": [0.0052, 0.052, 0.52, 4.9]}, "c": {"300 K": [0.0028, 0.028, 0.27, 1.9], "600 K": [0.0015, 0.015, 0.15, 1.3], "900 K": [0.0012, 0.012, 0.12, 1.1]}}, "fermi_level_below_the_valence_band_top_eV": {"300 K": [-0.13, -0.07, -0.01, 0.07], "600 K": [-0.35, -0.23, -0.11, 0.02], "900 K": [-0.59, -0.42, -0.24, -0.05]}, "conductivity_mass_in_electron_masses": {"300 K": [3.7, 3.7, 3.8, 4.6], "600 K": [5.4, 5.4, 5.5, 6.0], "900 K": [7.3, 7.3, 7.3, 7.7]}, "seebeck_mass_in_electron_masses": {"300 K": [4.5, 4.5, 4.7, 6.3], "600 K": [5.6, 5.6, 5.7, 5.8], "900 K": [5.4, 5.4, 5.4, 5.4]}, "highest_power_factor_over_relaxation_time_1e10_W_per_m_K2_s": {"300 K": 14, "600 K": 23, "900 K": 25}, "doping_at_that_power_factor_per_cm3": {"300 K": 1e+21, "600 K": 1e+21, "900 K": 1e+21}, "seebeck_coefficient_at_that_power_factor_microvolt_per_K": {"300 K": 153, "600 K": 222, "900 K": 262}, "gap_of_these_bands_eV": 6.03}, "ground_state": {"method": "r²SCAN", "program": "dft", "energy_above_hull_meV_per_atom": 0, "magnetic_order": "none"}, "notes_on_the_results": {"notes": ["The bands are r²SCAN's, corrected by a fit to HSE06's own levels at 38 k-points. Near the edges the fit misses a point that is left out of it by about 1 meV, on average.", "The bands have a gap of 6.03 eV, against a gap of 4.92 eV in r²SCAN with spin–orbit coupling.", "Within 0.3 eV of their top, the valence bands have maxima at Γ (one valley), at Γ (one valley, 0.06 eV lower), at a point near k = (0.18, 0.58, 0.01) (4 valleys, 0.22 eV lower) and at a point near k = (0, 0, 0.5) (2 valleys, 0.25 eV lower). Here k is in the reciprocal axes of the conventional cell. Valleys with a barrier of under 15 meV between them count as one.", "The highest power factor is sought among the dopings of 10¹⁷ to 10²¹ per cm³ that give the coefficient the carriers' own sign, and leave the Fermi level within 0.5 eV of the gap. At 300, 600 and 900 K it is still rising at one of those limits."]}, "run_times": {"this_property": ["r²SCAN+SOC single point with band energies, 3 runs (12 atoms, 75 k-points): from 8 s (bands at 6 k-points) to 22 s (bands at 58 k-points) on 16 vCPUs (AMD EPYC), summing to 45 s.", "Gaussian-process model of a hybrid's correction to the bands, 3 runs: 1 s each on 4 vCPUs (Intel Xeon), summing to 3 s.", "HSE06+SOC single point with band energies, 2 runs (12 atoms, 3×3×3 k-mesh, light settings): 2.9 min (bands at 14 k-points) and 7.1 min (bands at 18 k-points) on 16 vCPUs.", "BoltzTraP2, band interpolation and Boltzmann transport (12 atoms, 13 bands, 68 irreducible k-points): 5 s on 4 vCPUs (Intel Xeon).", "BoltzTraP2, band interpolation and search for valleys (12 atoms, 13 bands, 68 irreducible k-points): 2 s on 4 vCPUs (Intel Xeon).", "Together these used 2.9 vCPU-hours."]}}